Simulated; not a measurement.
{"fragment": "SiH2I2", "formula": "SiH2I2", "covered_by": "(Cp)*, 3 in the cell, or 1.9 a nm²", "abbreviations": {"Cp": "cyclopentadienyl, C5H5"}, "face": "NiSi(111)", "about": "Part of a network of reactions for the thermal atomic layer deposition of NiSi on itself. The slab was cut from the crystal at rev-vdW-DF2's lattice (a = 5.156, b = 3.364, c = 5.600 Å), and is 8.2 Å thick, with its lowest 57% of atoms held and Ni and Si outermost. In rev-vdW-DF2 it had the lowest surface energy, by only 1 to 3%, of 39 endings of 9 low-index faces that aren't polar, each in its smallest cell, at chemical potentials midway between those of the film's equilibria with its two neighbouring solids. In rev-vdW-DF2's tests of this slab with Cl, CO and an adatom, a finer k-mesh than the energies' moved an energy of adsorption by up to 0.01 eV (0.8%), a wider cell (where the site was the same) by 0.009 eV (0.7%), and more held layers by 0.03 eV (2.3%), where the percentages are of those energies' mean size.", "method": "Plane-wave PAW DFT in our DFT code. rev-vdW-DF2 made the structures and vibrations, from starts that learned potentials proposed, and r²SCAN+rVV10, optB88-vdW and RPBE are single points on those structures. optB88-vdW is close kin to rev-vdW-DF2, so their agreement shows little. RPBE has no dispersion, so it binds large fragments too weakly, to the slab and to each other. A star marks what is adsorbed. Energies are electronic, with no zero-point energy unless they say so. PET-MAD ran with D3 dispersion. The slab is Ni56Si64, with its lowest 68 atoms held, in a cell of 1.54 nm² by 27.5 Å, with a dipole correction. Its k-mesh is 2×2 shifted for structures and 3×3 shifted for energies, which are extrapolated from a Gaussian smearing of 0.2 eV. Each energy had a search for lower electronic states. rev-vdW-DF2's also tested for a magnet, and the other methods have spin only where it found one. In a bond or a structure the slab's atoms are marked (s) and the layer's (l), and z is from the slab's highest atom under the layer alone. Atoms count as bonded within 1.22 times the sum of their covalent radii plus 0.1 Å, and hollows of different stacking aren't told apart. Wavenumbers are with the slab held still, so by the reduced mass the stretch of a bond to one of its atoms is too low, by up to about half where that atom is much the lighter. The layer is held still too, so the stretch of a heavy atom's bond to one of its light atoms can be several times too low. The layer's copies are spectators, and whatever the equation names is added to them. Every structure has that same count, which stay whole on the slab but are arranged anew, and its energy is taken against the layer alone, as its own search arranged it, which needn't be the lowest way. What is added can squeeze the spectators into the rest of a small cell, which can cost more than on a wide face at this coverage. Only a metal atom that is added, bare or in a complex, may bond to spectators, and not if one of its ligands is their like. Any other bond to one counts as another species, and so as another step. Whether such a layer would form, or last at a process's temperature, isn't tested here.", "the_layer_alone_in_rev-vdW-DF2": {"copies_by_their_bonds": {"C to 1 Si (×3)": 3}}, "known_errors": ["Against 9 binding energies of H, O and small molecules on Ru, Rh and Ir, derived from measurements, the mean absolute error was 0.33 eV (29% of the mean size) in rev-vdW-DF2, 0.49 (43%) in r²SCAN+rVV10, 0.33 (29%) in optB88-vdW and 0.29 (25%) in RPBE. In rev-vdW-DF2, all of them were too strong. RPBE's error is mostly that of NH₃ and two alkanes, which it binds too weakly or not at all. In rev-vdW-DF2, 7 differences between them of over 0.2 eV (0.61 on average) were 25% off, and 100% had the right sign. So rev-vdW-DF2 missed our pass mark (0.2 eV and 25%, with differences under 50% off and 85% right in sign). Trends between faces are barely tested. No measured case had a halogen, a precursor or a large ligand, or was on Mo or a compound.", "That check is of clean faces. Among spectators only two values were checked, water's binding among O on Ru and CO's barrier to burning among O on Rh (with 0.44 of a layer, against the measured 0.5), and the mean absolute error was 0.18 eV (20% of the mean size) in rev-vdW-DF2, 0.33 (37%) in r²SCAN+rVV10, 0.18 (21%) in optB88-vdW and 0.27 (30%) in RPBE. These are too few for a pass.", "A lower arrangement may exist. A fragment that is no step's reactant has seldom had such a start.", "Of 161 random states and tops on covered faces, a search twice as long from another seed found one lower by over 0.1 eV for 29 (18%), by 1.12 eV at most, and only a higher one for 25. It found one for 1 of the 2 that had none.", "In 14 random cases with no spin in the narrower cells, VASP's r²SCAN+rVV10 gave the saddles' heights over their two ends within 0.008 eV of this program's on average (1.0% of their mean size), and 0.04 eV at worst."], "search": "The learned potential PET-MAD relaxed 112 starts, and then 64 changes to the lowest. The starts brought the free molecule down onto the layer or into a hole in it, or took its poses from the clean face, so a lower form may lie behind a barrier. Some were set aside, as it broke up (2 starts). Another learned potential relaxed the lowest again. DFT relaxed 5 of the proposed structures.", "reaction": "SiH2I2(g) → SiH2I2*", "its_energy_eV": {"covered": {"rev-vdW-DF2": -0.62, "r²SCAN+rVV10": -0.63, "optB88-vdW": -0.79, "RPBE": 0.18, "range": "0.97 eV, 175% of their mean size (0.17 eV without RPBE)", "signs": "differ, but only by RPBE's"}, "clean": {"rev-vdW-DF2": -0.68, "r²SCAN+rVV10": -0.73, "optB88-vdW": -0.75, "RPBE": 0.23}}, "rise_from_the_clean_face_eV": {"rev-vdW-DF2": 0.06, "r²SCAN+rVV10": 0.1, "optB88-vdW": -0.03, "RPBE": -0.05, "range": "0.15 eV, of values near zero (0.13 eV without RPBE)", "signs": "differ, but only by RPBE's"}, "entrance": "PET-MAD pressed the molecule through the layer onto the slab and lifted it off in several ways, and DFT relaxed only the highest point of the lowest one or two, with the height of its centre held and springs that keep its bonds from stretching far, which can raise it. A point whose layer then moved by over 0.8 Å is passed over, so the easiest way in may be lower. It lay 3.9 Å from the slab, and at -0.47 eV against the free molecule in rev-vdW-DF2. So no clear barrier over the gas was seen, but the potential may hide one further in. The layer moved by up to 0.5 Å in that relaxation, so a point further in may lie higher.", "in_rev-vdW-DF2": {"bonded": "no bond to the slab", "bonded_on_the_clean_face": "I to 1 Si", "bonds_to_the_slab_Å": "none, and the nearest contact is 2.71 Å", "own_bonds_Å": {"I1–Si2": 2.48, "Si2–H3": 1.49, "Si2–H4": 1.49, "Si2–I5": 2.48}, "bader_charge_e": -0.06, "bader_charges_e": {"I1": -0.48, "Si2": 2.19, "H3": -0.63, "H4": -0.62, "I5": -0.52}, "work_function_eV": {"the_layer_alone": 3.72, "with_it": 4.09}, "wavenumbers_cm-1": "9 10 20 29 33 71 76 287 356 472 619 692 835 2137 2178", "to_the_nearest_spectators_Å": ["H3–H(l) 2.64", "I1–H(l) 3.26", "I1–H(l) 3.38"], "structure_Å": "I1 0.00 0.00 3.02; Si2 0.47 -2.44 3.13; H3 1.81 -2.66 2.51; H4 -0.64 -3.13 2.43; I5 0.59 -3.22 5.47; H(l) 3.85 -4.29 2.10; H(l) -0.45 3.18 2.46; H(l) 2.53 1.99 2.01"}, "notes": ["Some of the clean face's values are from a cell of another width.", "SiH2I2* is bound differently on the clean face (I to 1 Si), so the two faces' values are of unlike states."], "doubts": ["Some of these results are doubtful; see the notes after them."], "notes_on_the_results": {"doubts": ["In rev-vdW-DF2 2 of 5 starts of SiH2I2* didn't stay as they were. The lowest of those became SiHI2* + H*, 0.55 eV below the given state, which may be short-lived.", "In rev-vdW-DF2 1 of 3 starts of SiH2I2* on the clean face didn't stay as they were. The lowest of those became SiH2I* + I*, 1.44 eV below the given state, which may be short-lived."]}, "run_times": ["a search for a fragment's layers with the learned potential PET-MAD (200 atoms): 3,803 s on 16 vCPUs (AMD EPYC).", "anneals by molecular dynamics, and relaxations with a learned potential, and not DFT (150 atoms): 98 s on one shared H100.", "relaxations with a learned potential, and not DFT, 2 runs (150 to 155 atoms): 2 s each on one shared H100.", "rev-vdW-DF2 relaxation of a slab in our DFT code, 9 runs (150 to 155 atoms): 101 to 1,773 s each on 16 vCPUs (AMD EPYC, Intel Xeon).", "rev-vdW-DF2 single point on a slab in our DFT code, with a search for lower electronic states, 5 runs (150 to 155 atoms): 87 to 2,253 s each on 16 vCPUs (AMD EPYC, Intel Xeon).", "a search for a fragment's poses with the learned potential PET-MAD (125 atoms): 638 s on 16 vCPUs (Intel Xeon).", "a search for a fragment's poses among spectators with the learned potential PET-MAD (155 atoms): 2,910 s on 16 vCPUs (AMD EPYC).", "r²SCAN+rVV10 single point on a slab in our DFT code, with a search for lower electronic states, 4 runs (150 to 155 atoms): 307 to 1,004 s each on 16 vCPUs (AMD EPYC, Intel Xeon).", "optB88-vdW single point on a slab in our DFT code, with a search for lower electronic states, 4 runs (150 to 155 atoms): 88 to 433 s each on 16 vCPUs (AMD EPYC, Intel Xeon).", "RPBE single point on a slab in our DFT code, with a search for lower electronic states, 4 runs (150 to 155 atoms): 64 to 97 s each on 16 vCPUs (AMD EPYC, Intel Xeon).", "rev-vdW-DF2 force constants of an adsorbate by finite differences in our DFT code (155 atoms): 1,739 s on 16 vCPUs (Intel Xeon).", "rev-vdW-DF2 relaxation with a molecule's height held in our DFT code, with the learned potential PET-MAD choosing the steps, 2 runs (155 atoms): 327 to 475 s each on 16 vCPUs (AMD EPYC).", "a run of our DFT code that needed more memory (155 atoms): 1,034 s on 16 vCPUs (AMD EPYC).", "rev-vdW-DF2 single point on a slab in our DFT code, with a search for lower electronic states (155 atoms): 339 s on 32 vCPUs (AMD EPYC)."]}